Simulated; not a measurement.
{"formula": "Ti6SiN4", "space_group": "Cmcm", "property": "Bader charges", "method": {"name": "r²SCAN, with Bader's analysis of the density", "program": "our DFT code", "known_error": "In our tests on over 100 crystals, our DFT code's and VASP's mean charges of an element differed by 0.01 e in the median, and by about 0.3 e at most, in perchlorates, where our DFT code's match a calculation with all the electrons."}, "notes": ["Sites are numbered by element in the order of the structure's list, and are given only where an element's atoms differ by 0.05 e or more.", "A Bader charge is not an oxidation state: in a salt it's usually smaller, and in an alloy it also counts how the atoms share the space.", "Our own script averages the atoms' charges, and gives any maximum of the density on a bond between two like atoms of a non-metal or metalloid to those atoms.", "Electrons between the atoms, as in an electride, count as an atom's unless the density has a maximum there."], "values": {"mean_charges_e": {"Ti": 1.53, "Si": -1.79, "N": -1.84}, "charges_of_unlike_sites_e": {"Ti1": 1.77, "Ti2": 1.1, "Ti3": 1.71, "Ti4": 1.43}, "mean_basin_volumes_Å3": {"Ti": 9.1, "Si": 21.4, "N": 11.5}}, "structure": {"cell": {"a": 3.082, "b": 10.076, "c": 15.72}, "sites": [["Ti", "4a", 0, 0, 0], ["Ti", "4c", 0, 0.1411, 0.25], ["Ti", "8f", 0, 0.2768, 0.5818], ["Ti", "8f", 0, 0.4596, 0.1499], ["Si", "4c", 0, 0.8338, 0.25], ["N", "8f", 0, 0.0893, 0.1212], ["N", "8f", 0, 0.3616, 0.0384]], "relaxed_in": "r²SCAN", "starting_structure": "a calculated one from the Alexandria database"}, "ground_state": {"method": "r²SCAN", "program": "our DFT code", "energy_above_hull_meV_per_atom": 35, "magnetic_order": "none"}, "run_times": {"this_property": ["Our DFT code, r²SCAN single point with Bader charges (22 atoms, 384 k-points): 17 s on 16 vCPUs (AMD EPYC)."]}}